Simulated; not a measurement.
{"subject": "Diffusion of one Na adatom on graphene", "series": ["Adatoms on graphene, in which the adatom changes", "Na adatoms on free-standing monolayers, in which the monolayer changes"], "substrate": "The cell has C₅₀ and one adatom, in 12.27 × 12.27 Å at 60°, and is 15.5 Å high. The sheet is free-standing, with no atom held, and its unstrained r²SCAN+rVV10 lattice constant is 2.455 Å. The clean slab was relaxed in each semilocal method, also from one random shake, which found nothing lower by over 0.02 eV.", "method": {"r²SCAN+rVV10": "Plane-wave PAW in our DFT code, with a cutoff of 450 eV (the middle of a smooth one), 4 × 4 k-points centred on Γ, Gaussian smearing of 0.05 eV extrapolated to zero, and a dipole correction. Spin is collinear, with a free moment. Each site and saddle is converged to 0.03 eV/Å on DFT's own forces, and each saddle's DFT curvature along its path is negative or nearly zero, unless a doubt says otherwise. Forces had an SCF tolerance of 1e-6 eV an atom, which is looser than the default. Each energy had the default, and the program's search for lower electronic states.", "rev-vdW-DF2": "Converged in the same way at its own lattice constant (+0.4%), with a cutoff of 420 eV. Its points began at r²SCAN+rVV10's, and it had no search of its own for other sites or paths.", "PBEsol": "Converged in the same way at its own lattice constant (+0.2%), with a cutoff of 420 eV. Its points began at r²SCAN+rVV10's, and it had no search of its own for other sites or paths.", "search": "The learned potential PET-MAD-S v1.6.0 and then PET-OMAD-S v1.0.0, corrected to this case's 13 r²SCAN+rVV10 points, proposed the structures. From 4 unlike places it found 1 site and traced 1 path between sites. Exchange with the surface's atoms isn't covered. Every energy here is DFT's, but which sites a saddle joins, and the stability of each point in other directions, rest on that corrected potential.", "left_out": "The energies have no zero-point or thermal part, and no spin–orbit coupling. The cell is neutral, and the surface has no defects but those named."}, "known_errors": ["Against 87 measured barriers on flat faces, mostly of metals, r²SCAN+rVV10's median error is 26% (0.08 eV), more often too high than too low, which misses our mark of 20%. Between cases that share an adatom or a substrate and differ by over 0.1 eV, it has the right order in 169 of 186 pairs, with a mean error of 47% of the mean difference. The measurements have errors too, and those of different laboratories sometimes differ severalfold. Only 9 of them aren't on metals (Ge(001), Si(001), TiO2(110), graphene), and there the median error is 31% (0.09 eV), or 26% in PBEsol.", "Against 26 measured adsorption energies of metal atoms, nearly all on metals, r²SCAN+rVV10's median error is 26% (0.53 eV; always guessing the measured median gives 15%), and it binds too strongly in 21. That misses our mark of 10%.", "A harder search from other starts, begun on another potential, was made for 10 random cases of this sort. It changed 1 of 8 barriers by over 0.03 eV (+0.03 eV), and 1 more had a value in only one of the searches. Rearranged structures are only met by chance, and it met one over 0.1 eV below the usual search's lowest in none of those cases. In one its lowest site was 0.4 eV (15%) higher.", "In 5 random cases on sheets, a wider cell changed barriers by a mean of 0.01 eV (2% of their mean size) and at most 0.02 eV, and adsorption energies by a mean of 0.03 eV (1% of their mean size) and at most 0.08 eV. In 1 case the larger cell gave no barrier."], "meanings": "An adsorption energy is from the clean slab and the free atom, and is negative where the atom binds. A barrier for hopping is the highest saddle on the lowest route that was found from the adatom's lowest site to a copy of it, less that site's energy. A structure counts as rearranged, and not as a site, if an atom of the slab has left its place, or if the adatom lies over 2 Å below where it would touch the slab from above (by covalent radii).", "energies_eV": {"barrier for hopping, in the easiest direction": {"r²SCAN+rVV10": 0.109, "rev-vdW-DF2": 0.076, "PBEsol": 0.102}, "adsorption energy": {"r²SCAN+rVV10": -0.795, "rev-vdW-DF2": -0.685, "PBEsol": -0.749}}, "agreement_between_methods": ["The barrier for hopping spans 0.033 eV among these 3 methods, or 34% of their mean size.", "The adsorption energy spans 0.110 eV among these 3 methods, or 15% of their mean size.", "They agree on the sign of each energy that more than one of them gives."], "second_code": "A repeat in VASP gives no value, as it seems to have ended in another electronic state, with a force of 0.38 eV/Å on a free atom.", "rates_per_second": {"about": "At 25, 100, 250 and 400 °C, for crossing one copy of that saddle from the site that its barrier counts from, by transition-state theory with no tunnelling or recrossing. Every method takes r²SCAN+rVV10's prefactors, which treat the adatom alone, on a held slab, as a quantum harmonic oscillator. The prefactors haven't been checked against measurements, and an error of 0.1 eV in a barrier changes a rate 49-fold at 25 °C and 5.6-fold at 400 °C.", "hopping, in the easiest direction": {"prefactor": "8.0e12, 8.0e12, 7.9e12, 7.9e12 (from vibrations of 2.7, 2.7 and 6.7 THz at the site, and 1.1 and 5.7 THz across the saddle)", "note": "The barrier is under 3 kT from 25 °C in rev-vdW-DF2, and from 250 °C in r²SCAN+rVV10 and PBEsol. The motion is then no longer by separate hops, and the rate is only a scale.", "r²SCAN+rVV10": "1.2e11, 2.7e11, 7.0e11, 1.2e12", "rev-vdW-DF2": "4.2e11, 7.5e11, 1.5e12, 2.1e12", "PBEsol": "1.5e11, 3.3e11, 8.2e11, 1.4e12", "fastest_over_slowest": "3.6, 2.8, 2.1, 1.8"}}, "routes_in_r²SCAN+rVV10": {"barrier for hopping, in the easiest direction": "Routes of this height span the whole plane. On the corrected potential one of them has 1 move, of 2.5 Å, and advances by (2.5, 0.0) Å."}, "sites_and_saddles_in_r²SCAN+rVV10": {"lowest site": {"place": "a hexagon's centre", "nearest_neighbours_A": "6 C at 2.61", "height_over_the_clean_slab's_outermost_atom_A": 2.15, "most_displaced_atom_of_the_slab": "C, by 0.03 Å", "adatom's_Bader_charge_e": 0.92, "adatom's_Hirshfeld_moment_muB": 0.0, "change_in_the_work_function_eV": -2.54, "atoms_around_the_adatom_A": "Na 0.00 0.00 0.00; C -1.23 -0.71 -2.18; C -1.23 0.71 -2.18; C 0.00 -1.42 -2.18; C 0.00 1.42 -2.18; C 1.23 -0.71 -2.18; C 1.23 0.71 -2.18; C -2.46 1.42 -2.16; C -2.46 -1.42 -2.16; C 0.00 2.84 -2.16; C 0.00 -2.84 -2.16; C 2.46 1.42 -2.16; C 2.46 -1.42 -2.16"}, "saddle of the hop": {"energy_over_the_lowest_site_eV": 0.109, "place": "a bond's middle", "nearest_neighbours_A": "2 C at 2.54", "height_over_the_clean_slab's_outermost_atom_A": 2.37, "most_displaced_atom_of_the_slab": "C, by 0.06 Å", "adatom's_Bader_charge_e": 0.74, "adatom's_Hirshfeld_moment_muB": 0.21, "cell's_moment_muB": 0.25, "change_in_the_work_function_eV": -1.83, "adatom's_rough_share_of_the_motion_along_the_path": 0.98, "atoms_around_the_adatom_A": "Na 0.00 0.00 0.00; C 0.00 0.71 -2.43; C 0.00 -0.71 -2.43; C 1.23 1.42 -2.40; C 1.23 -1.42 -2.40; C -1.23 1.42 -2.40; C -1.23 -1.42 -2.40; C 2.46 0.71 -2.38; C 2.46 -0.71 -2.38; C -2.46 0.71 -2.38; C -2.46 -0.71 -2.38; C 1.23 2.84 -2.38; C -1.23 2.84 -2.38; C 1.23 -2.84 -2.38; C -1.23 -2.84 -2.38"}}, "clean_surface": {"work_function_eV": {"r²SCAN+rVV10": 4.27, "rev-vdW-DF2": 4.4, "PBEsol": 4.31}}, "free_atom": {"moment_muB": {"r²SCAN+rVV10": 1.0, "rev-vdW-DF2": 1.0, "PBEsol": 1.0}}, "run_times": ["r²SCAN+rVV10 scan of a sheet's lattice constant in our DFT code (2 atoms): 6 s on 8 vCPUs (AMD EPYC).", "r²SCAN+rVV10 relaxation of a clean slab in our DFT code (50 atoms): 67 s on 16 vCPUs (AMD EPYC).", "search for sites and paths on the learned potential PET-MAD-S v1.6.0 (51 atoms): 98 s on 8 vCPUs (AMD EPYC).", "r²SCAN+rVV10 single points that steer the search in our DFT code, 2 runs (51 atoms): 58 to 121 s each on 16 vCPUs (AMD EPYC, Intel Xeon).", "search for sites and paths on the learned potential PET-OMAD-S v1.0.0, corrected to the DFT points so far, 2 runs (51 atoms): 149 to 155 s each on 8 vCPUs (AMD EPYC).", "r²SCAN+rVV10 points that settle a minimum, and its search for lower states, in our DFT code (51 atoms): 167 s on 16 vCPUs (AMD EPYC).", "r²SCAN+rVV10 points that settle a saddle, and its search for lower states, in our DFT code (51 atoms): 292 s on 16 vCPUs (AMD EPYC).", "r²SCAN+rVV10 single point of a clean slab, with the search for lower states, in our DFT code (50 atoms): 53 s on 16 vCPUs (AMD EPYC).", "r²SCAN+rVV10 states of a free atom in our DFT code (1 atoms): 26 s on 8 vCPUs (AMD EPYC).", "r²SCAN+rVV10 single points for the adatom's vibrations in our DFT code, 2 runs (51 atoms): 78 to 140 s each on 16 vCPUs (AMD EPYC).", "rev-vdW-DF2 scan of a sheet's lattice constant in our DFT code (2 atoms): 8 s on 8 vCPUs (AMD EPYC).", "rev-vdW-DF2 relaxation of a clean slab in our DFT code, 2 runs (50 atoms): 6 to 47 s each on 16 vCPUs (AMD EPYC).", "rev-vdW-DF2 single point of a clean slab, with the search for lower states, in our DFT code (50 atoms): 43 s on 16 vCPUs (AMD EPYC).", "rev-vdW-DF2 states of a free atom in our DFT code (1 atoms): 87 s on 8 vCPUs (Intel Xeon).", "rev-vdW-DF2 points that settle a minimum, and its search for lower states, in our DFT code (51 atoms): 473 s on 16 vCPUs (Intel Xeon).", "rev-vdW-DF2 points that settle a saddle, and its search for lower states, in our DFT code (51 atoms): 208 s on 16 vCPUs (AMD EPYC).", "PBEsol scan of a sheet's lattice constant in our DFT code (2 atoms): 5 s on 8 vCPUs (AMD EPYC).", "PBEsol relaxation of a clean slab in our DFT code, 2 runs (50 atoms): 5 to 38 s each on 16 vCPUs (AMD EPYC).", "PBEsol single point of a clean slab, with the search for lower states, in our DFT code (50 atoms): 46 s on 16 vCPUs (AMD EPYC).", "PBEsol states of a free atom in our DFT code (1 atoms): 9 s on 8 vCPUs (AMD EPYC).", "PBEsol points that settle a minimum, and its search for lower states, in our DFT code (51 atoms): 60 s on 16 vCPUs (AMD EPYC).", "PBEsol points that settle a saddle, and its search for lower states, in our DFT code (51 atoms): 92 s on 16 vCPUs (AMD EPYC)."]}